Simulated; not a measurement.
{"title": "The residual resistivity of TaC (rock salt) with O on sites of C, 12.0 for each 100 of all its sites, which is 24% of its C sites", "composition, at.%": {"Ta": 50.0, "C": 38.0, "O": 12.0}, "the perfect crystal": "TaC (rock salt), Fm-3m (225)", "series": ["The residual resistivity of TaC (rock salt) with O on sites of C", "The residual resistivity of TaC (rock salt) with defects, about 12 for each 100 of all the crystal's sites", "The residual resistivity of carbides with O on sites of C, about 12 for each 100 of all the crystal's sites"], "method": "The Kubo–Greenwood formula, summed by our own script on the levels and velocities of plane-wave PAW DFT in VASP 6.6.1, in r²SCAN, PBEsol and LDA, all on structures that PBEsol relaxed at 520 eV on 2×2×2 k-points. Each method has one self-consistent run on each cell, on 8 other inequivalent k-points, at 400 eV, with a Gaussian smearing of 0.1 eV and the PBE PAW datasets C, O and Ta. The runs have no spin, and no moments were tried. A periodic cell conducts perfectly by itself, so each one's conductivity, as a mean over directions, was summed with an added scattering rate η of 0.1 to 0.5 eV (a Lorentzian's half width), and fitted to 1/(ρ + aη) + cη. The result is the cells' mean ρ, and the extrapolation is our own. The atoms are at rest, so it leaves out phonons, as well as grain boundaries, surfaces, spin–orbit coupling and localisation beyond the cell.", "structures found by": "Three supercells of different shapes each had 104 Ta and 104 C sites. In each, 25 random C atoms were replaced by O. Each cell was shaken and relaxed on the learned potential PET-MAD, and PBEsol then relaxed its atoms and its cell. The disorder is frozen in, and wasn't annealed. We didn't calculate whether the crystal would hold so much, or would hold it in this form, so a real film may instead have other defects, clusters or a second phase.", "our tests": "We compared about 680 of our results with about 3 defects for each 100 sites, in PBEsol, with the dilute limit by another method and program, which they needn't match exactly. In hosts with ample carriers, about 530 defects with no spin gave a median of 0.99 times that limit, with four fifths between 0.78 and 1.22 times, and all between 0.3 and 2.5. Another 70 weak scatterers, whose limit is under 5 µΩ·cm, gave 0.8 to 2.3 times, and 34 that were run with spin 0.2 to 1.9. In semimetals and other hosts with few carriers, 46 gave 0.1 to 3.3 times. That leaves out the cases that we call unresolved and ten whose guests lay in another place, and no larger amount was compared. The functionals share these errors, so their spread is no bound on them.", "lab check": "This method narrowly passed its lab check on crystals. r²SCAN (or PBEsol, for three with moments) was off by a factor of 1.32 on average, where our limit for passing is 1.35, against the measured residual resistivities of 21 crystals with 2 to 26% of vacancies or solutes. It gave 0.6 to 1.3 times the measured value, but 3.5 times for one nitride whose perfect crystal is unstable. It put in the right order all ten pairs that differ only in amount, and whose measured values differ by over 20%. None had interstitials or exchanged atoms, and none was of NiAl, TiN, Ru, Mo, Rh or Ir.", "results": {"r²SCAN": {"the residual resistivity, in µΩ·cm": 83.9, "the same from each cell alone, µΩ·cm": [82.2, 95.1, 74.4], "the same from η of 0.2 to 0.6 eV, µΩ·cm": 86.4, "the same for the perfect crystal, which should give zero, µΩ·cm": 0.1, "states at the Fermi level, per eV and atom": 0.31, "the perfect crystal's states there": 0.31}, "PBEsol": {"the residual resistivity, in µΩ·cm": 80.7, "the same from each cell alone, µΩ·cm": [78.6, 90.9, 72.7], "the same from η of 0.2 to 0.6 eV, µΩ·cm": 83.4, "the same for the perfect crystal, which should give zero, µΩ·cm": 0.1, "states at the Fermi level, per eV and atom": 0.33, "the perfect crystal's states there": 0.32}, "LDA": {"the residual resistivity, in µΩ·cm": 80.7, "the same from each cell alone, µΩ·cm": [78.7, 91.3, 72.0], "the same from η of 0.2 to 0.6 eV, µΩ·cm": 83.3, "the same for the perfect crystal, which should give zero, µΩ·cm": 0.1, "states at the Fermi level, per eV and atom": 0.33, "the perfect crystal's states there": 0.32}}, "the methods' range, as % of their mean": 4, "the resistivity over the number of defects for each 100 of all the sites, µΩ·cm": {"r²SCAN": 7.0, "PBEsol": 6.7, "LDA": 6.7}, "each element's rough share of the states at the Fermi level within the atoms' spheres, in r²SCAN, %": {"Ta": 88, "C": 8, "O": 4}, "the relaxed cells, in PBEsol": {"density, g/cm³": 14.5, "the perfect crystal's density, g/cm³": 14.6, "swelling over the perfect crystal with as many sites, % by volume (unsure by 0.5 points or more)": 1.2, "the largest principal strain of any cell against the perfect crystal, at equal volumes, % (unsure by up to 2 points)": 0.5, "rms move of the atoms from their sites, Å": 0.16, "shortest and typical distance from an atom of the first element to the nearest of the second, Å": {"O–O": [2.31, 2.85], "O–C": [2.75, 3.02], "O–Ta": [2.01, 2.18], "C–C": [3.05, 3.11], "C–Ta": [2.04, 2.12], "Ta–Ta": [2.77, 2.97]}}, "the first cell": {"vectors, Å": [[6.691, -8.886, 6.717], [-11.136, -6.668, -0.02], [4.443, -6.682, -11.2]], "atoms, Å": [["C", -2.25, -17.72, -4.69], ["C", -2.21, -8.91, -9.02], ["C", 6.71, -15.53, -2.29], ["C", 2.21, -11.09, -6.71], ["C", 4.41, -8.87, -6.68], ["C", -4.44, -13.36, -6.72], ["C", 2.2, -13.37, -4.45], ["C", 4.42, -11.1, -4.5], ["C", -4.46, -15.59, -4.48], ["C", 2.19, -15.55, -2.25], ["C", 4.48, -13.32, -2.25], ["C", -4.46, -8.89, -6.71], ["C", 4.46, -15.57, 0.0], ["C", 6.68, -13.28, -0.08], ["C", -2.21, -11.07, -6.77], ["C", -0.01, -8.88, -6.78], ["C", 2.24, -6.65, -6.7], ["C", -6.71, -11.09, -6.79], ["C", -2.21, -13.4, -4.46], ["C", -0.03, -11.06, -4.47], ["C", -4.48, -11.12, -4.49], ["C", 2.18, -11.1, -2.29], ["C", 4.43, -8.95, -2.21], ["C", -4.5, -13.35, -2.3], ["C", -0.05, -15.57, -0.06], ["C", 2.27, -13.3, 0.03], ["C", -4.45, -15.59, -0.03], ["C", -4.44, -6.71, -4.51], ["C", -2.24, -15.57, 2.24], ["C", -0.02, -6.72, -4.49], ["C", 2.26, -4.45, -4.45], ["C", -6.72, -8.92, -4.4], ["C", -2.21, -11.03, -2.28], ["C", 2.22, -6.72, -2.28], ["C", -2.19, -13.41, -0.05], ["C", -0.01, -11.12, -0.01], ["C", 2.24, -8.93, 0.06], ["C", 4.44, -6.68, 0.0], ["C", -4.47, -11.13, -0.04], ["C", 0.03, -13.34, 2.23], ["C", 4.46, -8.87, 2.23], ["C", -4.44, -13.34, 2.21], ["C", -6.69, -6.68, -2.28], ["C", 2.22, -13.32, 4.41], ["C", 4.51, -11.18, 4.59], ["C", -4.46, -15.52, 4.49], ["C", -4.48, -8.91, -2.26], ["C", -2.21, -6.69, -2.28], ["C", -8.95, -8.92, -2.26], ["C", -2.28, -8.88, 0.04], ["C", 0.0, -6.7, -0.01], ["C", 2.22, -4.5, -0.02], ["C", -6.71, -8.88, -0.03], ["C", -2.24, -11.1, 2.22], ["C", 0.01, -8.91, 2.25], ["C", 2.21, -6.67, 2.24], ["C", -6.66, -11.1, 2.21], ["C", -2.2, -13.35, 4.46], ["C", 0.04, -11.13, 4.47], ["C", 2.24, -8.9, 4.48], ["C", 4.46, -6.67, 4.47], ["C", -0.01, -17.76, -6.82], ["C", -6.69, -4.5, 0.01], ["C", 0.0, -19.97, -4.48], ["C", -2.27, -4.49, 0.05], ["C", 0.03, -2.21, 0.03], ["C", -2.22, -6.66, 2.22], ["C", -0.01, -4.45, 2.26], ["C", -4.49, -15.56, -9.0], ["C", 2.26, -15.56, -6.73], ["C", 4.45, -13.35, -6.72], ["C", 6.67, -11.13, -6.75], ["C", 2.16, -17.73, -4.49], ["C", 4.48, -15.58, -4.5], ["C", 6.73, -13.32, -4.46], ["C", 2.21, -8.92, -9.01], ["C", 4.42, -6.69, -8.99], ["C", -4.47, -11.14, -8.99], ["C", -0.02, -13.34, -6.67], ["O", 8.95, -13.12, -2.25], ["O", 0.08, -17.92, -2.06], ["O", 0.01, -15.46, -4.5], ["O", 7.06, -11.05, -2.15], ["O", -2.24, -15.5, -2.41], ["O", -2.11, -17.72, -0.51], ["O", 2.19, -8.84, -4.43], ["O", 4.39, -6.66, -4.47], ["O", -0.04, -13.49, -2.34], ["O", 4.62, -11.19, 0.36], ["O", 4.57, -13.23, 2.23], ["O", 6.57, -11.32, 2.31], ["O", -2.13, -8.83, -4.47], ["O", 0.0, -8.92, -2.46], ["O", -6.75, -11.25, -2.33], ["O", 2.37, -11.18, 2.28], ["O", -0.06, -4.44, -2.5], ["O", 6.66, -18.0, -4.48], ["O", 8.91, -15.48, -4.45], ["O", -4.7, -6.72, 0.44], ["O", -8.94, -6.61, -0.03], ["O", -4.68, -8.66, 2.37], ["O", -2.18, -15.45, -6.82], ["O", -2.17, -13.42, -8.86], ["O", -0.14, -11.18, -9.06], ["Ta", 6.67, -13.38, -6.7], ["Ta", 2.21, -19.87, -4.51], ["Ta", 4.33, -17.86, -4.52], ["Ta", 6.56, -15.42, -4.52], ["Ta", 8.94, -13.17, -4.57], ["Ta", 0.15, -13.28, -8.72], ["Ta", 2.3, -11.13, -8.94], ["Ta", 4.48, -8.88, -8.99], ["Ta", -2.23, -17.89, -6.81], ["Ta", 0.16, -15.55, -6.71], ["Ta", 2.23, -13.34, -6.71], ["Ta", 4.41, -11.11, -6.7], ["Ta", -0.02, -17.83, -4.71], ["Ta", 2.38, -15.55, -4.48], ["Ta", 4.47, -13.31, -4.49], ["Ta", 6.7, -11.14, -4.66], ["Ta", 0.15, -20.13, -2.26], ["Ta", 2.31, -17.77, -2.28], ["Ta", 4.45, -15.57, -2.23], ["Ta", 6.58, -13.42, -2.24], ["Ta", -4.54, -13.36, -8.84], ["Ta", -2.4, -11.05, -9.0], ["Ta", 0.0, -8.75, -8.85], ["Ta", 2.24, -6.8, -8.87], ["Ta", -4.6, -15.56, -6.74], ["Ta", -2.23, -13.18, -6.62], ["Ta", 0.01, -11.11, -6.59], ["Ta", 2.23, -8.88, -6.85], ["Ta", 4.44, -6.65, -6.85], ["Ta", -2.39, -15.58, -4.59], ["Ta", -0.03, -13.23, -4.61], ["Ta", 2.17, -11.26, -4.48], ["Ta", 4.61, -8.98, -4.45], ["Ta", -1.98, -17.64, -2.59], ["Ta", 0.04, -15.75, -2.15], ["Ta", 2.36, -13.33, -2.2], ["Ta", 4.31, -11.1, -2.41], ["Ta", 0.09, -17.78, 0.1], ["Ta", 2.23, -15.54, -0.02], ["Ta", 4.45, -13.43, -0.1], ["Ta", 6.88, -11.1, 0.08], ["Ta", -4.45, -11.12, -6.71], ["Ta", -2.26, -8.89, -6.85], ["Ta", 0.01, -6.64, -6.74], ["Ta", 2.21, -4.49, -6.59], ["Ta", -4.37, -13.34, -4.53], ["Ta", -2.25, -11.24, -4.52], ["Ta", 0.03, -8.88, -4.67], ["Ta", 2.09, -6.59, -4.49], ["Ta", -4.6, -15.51, -2.22], ["Ta", -2.33, -13.2, -2.27], ["Ta", -0.04, -11.18, -2.26], ["Ta", 2.34, -8.9, -2.06], ["Ta", 4.43, -6.8, -2.13], ["Ta", -2.28, -15.59, 0.19], ["Ta", 0.04, -13.33, 0.07], ["Ta", 2.07, -11.13, -0.17], ["Ta", 4.47, -8.84, 0.03], ["Ta", -8.83, -8.93, -4.39], ["Ta", 0.01, -15.59, 2.18], ["Ta", 2.14, -13.47, 2.22], ["Ta", 4.47, -10.98, 2.49], ["Ta", -6.7, -11.05, -4.66], ["Ta", -4.62, -8.91, -4.47], ["Ta", -2.17, -6.62, -4.48], ["Ta", 0.11, -4.58, -4.66], ["Ta", -4.31, -11.13, -2.29], ["Ta", -2.33, -8.85, -2.07], ["Ta", 0.0, -6.61, -2.24], ["Ta", 2.16, -4.51, -2.27], ["Ta", -4.42, -13.36, -0.08], ["Ta", -2.2, -11.13, -0.02], ["Ta", 0.01, -8.92, 0.15], ["Ta", 2.18, -6.69, -0.03], ["Ta", -4.48, -15.43, 2.19], ["Ta", -2.19, -13.32, 2.22], ["Ta", -0.15, -11.12, 2.24], ["Ta", 2.26, -8.79, 2.23], ["Ta", 4.43, -6.69, 2.23], ["Ta", -2.25, -15.57, 4.31], ["Ta", 0.02, -13.34, 4.49], ["Ta", 2.3, -11.1, 4.53], ["Ta", 4.45, -8.93, 4.38], ["Ta", -6.72, -8.78, -2.17], ["Ta", -4.42, -6.66, -2.39], ["Ta", -2.35, -4.51, -2.09], ["Ta", -0.02, -2.04, -2.07], ["Ta", -6.69, -11.1, 0.09], ["Ta", -4.51, -9.02, -0.15], ["Ta", -2.07, -6.67, -0.07], ["Ta", 0.0, -4.48, 0.12], ["Ta", -4.41, -11.26, 2.21], ["Ta", -2.15, -8.86, 2.21], ["Ta", -0.03, -6.68, 2.26], ["Ta", 2.22, -4.46, 2.25], ["Ta", -4.43, -13.36, 4.5], ["Ta", -2.22, -11.1, 4.47], ["Ta", 0.0, -8.92, 4.45], ["Ta", -8.92, -9.07, -0.06], ["Ta", -6.71, -6.66, -0.13], ["Ta", -4.5, -4.61, -0.16], ["Ta", -2.12, -2.38, 0.0], ["Ta", -0.04, -22.17, -4.46], ["Ta", -6.84, -8.96, 2.04]]}, "run_times": ["relaxations with the learned potential PET-MAD, and not DFT, 4 runs (208 atoms): 39 to 72 s each on 4 vCPUs (AMD EPYC, Intel Xeon).", "PBEsol relaxation, in VASP, 6 runs (208 atoms): 468 to 5,460 s each on 32 vCPUs (AMD EPYC).", "r²SCAN single point with optical matrix elements, in VASP, 6 runs (208 atoms): 1,004 to 2,526 s each on 32 vCPUs (AMD EPYC, Intel Xeon).", "PBEsol single point with optical matrix elements, in VASP, 6 runs (208 atoms): 798 to 1,219 s each on 32 vCPUs (AMD EPYC).", "LDA single point with optical matrix elements, in VASP, 6 runs (208 atoms): 655 to 2,142 s each on 32 vCPUs (AMD EPYC, Intel Xeon)."]}